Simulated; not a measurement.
{"fragment": "CCCHCCHCC", "formula": "C7H2", "face": "Ru(10-15)", "about": "Part of a network of reactions for the thermal atomic layer deposition of Ru on itself. The slab was cut from the crystal at rev-vdW-DF2's lattice (a = 2.711, c = 4.276 Å), and is 7.2 Å thick, with its lowest 50% of atoms held. It has narrow (0001) terraces, between steps of both close-packed sorts. In rev-vdW-DF2's tests of this slab with Cl, CO and an adatom, a finer k-mesh than the energies' moved an energy of adsorption by up to 0.01 eV (0.6%), a wider cell (where the site was the same) by 0.01 eV (0.6%), and more held layers by 0.13 eV (7.0%), where the percentages are of those energies' mean size.", "method": "Plane-wave PAW DFT. rev-vdW-DF2 made the structures and vibrations, from starts that learned potentials proposed, and r²SCAN+rVV10, optB88-vdW and RPBE are single points on those structures. optB88-vdW is close kin to rev-vdW-DF2, so their agreement shows little, and RPBE has no dispersion, so it binds large fragments too weakly. A star marks what is adsorbed. Each fragment is alone in its cell on a clean face, where a film that grows is crowded and rough. Energies are electronic, with no zero-point energy unless they say so. The slab is Ru80, with its lowest 40 atoms held, in a cell of 1.35 nm² by 22.5 Å, with a dipole correction. Its k-mesh is 2×2 shifted for structures and 3×3 for energies, which are extrapolated from a Gaussian smearing of 0.2 eV. Each energy had a search for lower electronic states. rev-vdW-DF2's also tested for a magnet, and the other methods have spin only where it found one. Free molecules and solids were relaxed in rev-vdW-DF2 too, in cells and meshes of their own, and each method has one cutoff for them and the slab. Atoms count as bonded within 1.22 times the sum of their covalent radii plus 0.1 Å, and hollows of different stacking aren't told apart. Wavenumbers are with the slab held still, so by the reduced mass the stretch of a bond to one of its atoms is too low, by up to about half where that atom is much the lighter.", "search": "The learned potential PET-MAD relaxed 112 starts, which were made by docking it at random sites. It then tried 96 changes to the lowest. Another learned potential relaxed 144 more starts. DFT relaxed 5 of the proposed structures.", "known_errors": ["Against 9 binding energies of H, O and small molecules on Ru, Rh and Ir, derived from measurements, the mean absolute error was 0.33 eV (29% of the mean size) in rev-vdW-DF2, 0.49 (43%) in r²SCAN+rVV10, 0.33 (29%) in optB88-vdW and 0.29 (25%) in RPBE. In rev-vdW-DF2, all of them were too strong. RPBE's error is mostly that of NH₃ and two alkanes, which it binds too weakly or not at all. In rev-vdW-DF2, 7 differences between them of over 0.2 eV (0.61 on average) were 25% off, and 100% had the right sign. So rev-vdW-DF2 missed our pass mark (0.2 eV and 25%, with differences under 50% off and 85% right in sign). Trends between faces are barely tested. No measured case had a halogen, a precursor or a large ligand, or was on Mo or a compound.", "A random 75 early fragments were searched again, about three times as hard and from another seed. In rev-vdW-DF2 that found a state over 0.1 eV lower (3% of a mean formation energy) in 6 of them, by at most 0.8 eV. The larger ones among them had had about 50 to 65 starts on PET-MAD, where later ones have 112."], "first_starts_that_became_something_else_on_PET-MAD": {"cyclo[C(CHCC)CCCH]*": 2, "CCCHCCCC* + H*": 1, "cyclo[C(C)C(CHCC)CH]*": 1}, "formation_energy_eV": {"reaction": "7 CH4(g) → CCCHCCHCC* + 13 H2(g)", "rev-vdW-DF2": 7.21, "r²SCAN+rVV10": 8.06, "optB88-vdW": 7.49, "RPBE": 9.66, "range": "2.45 eV, 30% of their mean size (0.85 eV without RPBE)", "signs": "agree"}, "in_rev-vdW-DF2": {"bonded": "C to 3 Ru (×2); C to 2 Ru (×2); C to 1 Ru (×2)", "bonds_to_the_slab_Å": {"C1–Ru(s)": [2.03, 2.04, 2.09], "C2–Ru(s)": [2.1, 2.18], "C3–Ru(s)": [2.16], "C5–Ru(s)": [2.04], "C8–Ru(s)": [2.05, 2.21], "C9–Ru(s)": [2.02, 2.05, 2.14]}, "own_bonds_Å": {"C1–C2": 1.43, "C2–C3": 1.47, "C3–H4": 1.09, "C3–C5": 1.42, "C5–C6": 1.38, "C6–H7": 1.1, "C6–C8": 1.44, "C8–C9": 1.4}, "bader_charge_e": -1.66, "bader_charges_e": {"C1": -0.48, "C2": -0.27, "C3": -0.05, "H4": 0.07, "C5": -0.25, "C6": 0.02, "H7": 0.06, "C8": -0.29, "C9": -0.47}, "work_function_eV": {"clean": 4.87, "with_it": 4.64}, "d_band_centre_of_the_bonded_atoms_when_clean_eV": -1.46, "largest_move_of_a_slab_atom_Å": 0.14, "wavenumbers_cm-1": "134 206 243 299 349 380 387 418 433 443 453 496 514 612 648 759 784 912 948 976 1178 1221 1231 1370 1504 2992 3044", "poses_and_their_eV_above_it_on_the_structures_mesh": [["C to 3 Ru (×3); C to 2 Ru (×3); C to 1 Ru", 0.0], ["C to 3 Ru (×2); C to 2 Ru (×2); C to 1 Ru (×2)", 0.0], ["C to 4 Ru; C to 2 Ru (×3); C to 1 Ru (×2); C to 3 Ru", 0.26], ["C to 4 Ru; C to 2 Ru (×3); C to 1 Ru; C to 3 Ru", 0.31], ["C to 3 Ru (×2); C to 2 Ru (×3); C to 1 Ru (×2)", 0.44]], "structure_Å": "C1 0.00 0.00 -0.02; C2 1.13 0.12 0.85; C3 1.42 1.16 1.84; H4 1.98 0.95 2.75; C5 1.07 2.46 1.37; C6 0.31 3.58 1.62; H7 -0.21 3.71 2.58; C8 0.24 4.59 0.60; C9 -0.69 5.47 0.04; Ru(s) 0.44 -1.32 -1.52; Ru(s) 0.13 1.46 -1.51; Ru(s) -1.94 -0.16 -0.62; Ru(s) 2.67 -0.98 -0.08; Ru(s) 2.33 1.71 -0.05; Ru(s) -0.16 4.09 -1.51; Ru(s) 2.16 4.40 -0.11; Ru(s) -0.45 6.85 -1.46; Ru(s) -2.58 5.23 -0.64"}, "run_times": ["a search for a fragment's poses with the learned potential PET-MAD (89 atoms): 627 s on 16 vCPUs (Intel Xeon).", "relaxations with a learned potential, and not DFT (89 atoms): 21 s on one shared H100.", "rev-vdW-DF2 relaxation of a slab, 6 runs (80 to 89 atoms): 45 to 277 s each on 16 vCPUs (AMD EPYC, Intel Xeon).", "rev-vdW-DF2 single point on a slab, with a search for lower electronic states, 4 runs (80 to 89 atoms): 29 to 1,303 s each on 16 vCPUs (AMD EPYC, Intel Xeon).", "r²SCAN+rVV10 single point on a slab, with a search for lower electronic states, 2 runs (80 to 89 atoms): 156 to 780 s each on 16 vCPUs (AMD EPYC, Intel Xeon).", "optB88-vdW single point on a slab, with a search for lower electronic states, 2 runs (80 to 89 atoms): 54 to 110 s each on 16 vCPUs (AMD EPYC, Intel Xeon).", "RPBE single point on a slab, with a search for lower electronic states, 2 runs (80 to 89 atoms): 37 to 127 s each on 16 vCPUs (AMD EPYC, Intel Xeon).", "rev-vdW-DF2 force constants of an adsorbate by finite differences in the DFT code, 2 runs (89 atoms): 837 to 1,778 s each on 16 vCPUs (AMD EPYC, Intel Xeon)."]}